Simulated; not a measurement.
{"formula": "Sr4Al6PoO12", "space_group": "I-43m", "property": "spin–orbit splittings at the band edges", "method": {"name": "r²SCAN with spin–orbit coupling", "program": "dft", "known_error": "In our tests on 11 semiconductors with no atom heavier than tellurium, r²SCAN's split-off energies were typically 5% under the measured ones (in Carrier and Wei, arXiv:cond-mat/0403409), while its gaps are usually too narrow, and its spin splittings have had only one test against measurement (Sakano et al., arXiv:1205.3005)."}, "notes": ["The bands, and so the gap, were made self-consistent with spin–orbit coupling, with no atom moved.", "The remaining notes are on the crystal's structure and ground state.", "Nearly all the compounds of Po from which the hull is built are copies of like elements' compounds, so a missing competing phase is likelier than usual.", "Without spin–orbit coupling, the gap in r²SCAN of a compound of Pb, Bi or Po can be far wider than the real one, as it is in PbTe and Bi₂Te₃.", "With spin–orbit coupling a gap in r²SCAN is usually too narrow, so it needn't be nearer the real one than the gap without."], "values": {"r²SCAN_gap_without_the_coupling_eV": 2.84, "r²SCAN_gap_with_the_coupling_eV": 2.32, "valence_top_at": "Γ", "conduction_bottom_at": "Γ", "valence_spin_splitting_meV": 0, "conduction_spin_splitting_meV": 0, "conduction_spin_splitting_coefficient_α_eV_Å": "under 0.05"}, "structure": {"cell": {"a": 9.418}, "sites": [["Sr", "8c", 0.2143, 0.2143, 0.2143], ["Al", "12d", 0.25, 0.5, 0], ["Po", "2a", 0, 0, 0], ["O", "24g", 0.1575, 0.1575, 0.4708]], "relaxed_in": "r²SCAN", "starting_structure": "a guess, made by putting other elements into another crystal's structure, with its cell estimated from like compounds, by learned potentials and a fit to DFT's volumes"}, "ground_state": {"method": "r²SCAN", "program": "dft", "energy_above_hull_meV_per_atom": 0, "magnetic_order": "none"}, "notes_on_the_results": {"notes": ["Without the coupling, the valence edge at N has three levels within 262 meV. With it, the second pair of levels there lies 191 meV lower than the first, and the third 1.93 eV lower. The closest fit to one threefold level has a split-off energy of 1.82 eV. That doesn't count as a value, since without the coupling another level lies 1.67 eV lower, and the coupling here may be strong enough to mingle the two.", "Without the coupling, the conduction edge isn't a threefold level that lies clear of the other bands, so it gets no split-off energy.", "Spins at the valence edge: the band's two branches lie within 1 meV of each other. At Γ the level is fourfold, or nearly, so no one linear coefficient describes it.", "Spins at the conduction edge: the band's two branches lie within 1 meV of each other. Near Γ they have no splitting that is linear in k, or one with a coefficient under 0.05 eV Å."]}, "run_times": {"this_property": ["r²SCAN+SOC single point with band energies (23 atoms, 3×3×3 k-mesh, with a search for the band edges over many further k-points): 3.7 min on 16 vCPUs (Intel Xeon)."]}}